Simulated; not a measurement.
{"formula": "K2TeS4", "space_group": "C2/m", "property": "relaxed structure and formation energy", "method": {"name": "r²SCAN+rVV10", "program": "dft", "known_error": "On compounds with a large volume per atom in our tests, it missed measured formation enthalpies by 0.06 eV per atom and volumes by 1.7% on average. Its competing phases and elements may have used any of our builds. Put on one zero, their energies agreed within 0.13 meV per atom in nine of ten, but about one magnetic run in fifty ended in another state."}, "notes": ["A learned potential took the relaxation's first steps, and DFT finished it. No distortion of lower symmetry was looked for, except any that an order of spins or orbitals brings, so the crystal may be unstable against one.", "The values with spin–orbit coupling rest on a further run, with no atom moved. All the others leave it out.", "The hull is built from a list of measured and predicted phases of these elements, in the same method. Most of those were relaxed by a learned potential and then loosely by DFT, which in a few left the potential's cell as it was.", "The formation energy is relative to bcc K, trigonal Te and orthorhombic S₈.", "Our list of phases has no other structure of this formula, so none was compared.", "The gap in r²SCAN+rVV10 is typically 20 to 30% too narrow, by our tests."], "values": {"formation_energy_eV_per_atom": -0.747, "energy_above_hull_meV_per_atom": 12, "cohesive_energy_eV_per_atom": 3.13, "band_gap_eV": 1.81, "gap_is_direct": false, "least_direct_gap_eV": 1.87, "density_g_per_cm3": 3.0, "volume_Å3_per_atom": 26.38, "magnetic_order": "none", "formation_energy_with_spin_orbit_eV_per_atom": -0.746, "band_gap_with_spin_orbit_eV": 1.79, "least_direct_gap_with_spin_orbit_eV": 1.85, "dimensions_of_bonding": 3, "is_polar": false, "nearest_neighbours_Å": {"S–S": 2.08, "Te–S": 2.7, "K–S": 3.22}, "neighbours": {"K": "8 S (2 at 3.22, 4 at 3.28 and 2 at 3.39 Å) and 1 Te at 3.66 Å [1 more Te at 4.19 Å]", "Te": "4 S at 2.70 Å and 2 K at 3.66 Å", "S": "1 S at 2.08 Å, 1 Te at 2.70 Å (S–S–Te 105°) and 4 K (1 at 3.22, 2 at 3.28 and 1 at 3.39 Å)"}, "shortest_distances_of_other_pairs_Å": {"K–K": 3.68}, "lowest_mixture_of_other_formulas": [{"formula": "K2TeS3", "space_group": "P2_1/c", "share_of_atoms": 0.857, "formation_energy_eV_per_atom": -0.886, "structure_is_from": "the Materials Project"}, {"formula": "S", "share_of_atoms": 0.143}], "energy_above_that_mixture_meV_per_atom": 12}, "structure": {"cell": {"a": 10.257, "b": 7.982, "c": 4.937, "beta": 113.99}, "sites": [["K", "4i", 0.3236, 0, 0.6867], ["Te", "2a", 0, 0, 0], ["S", "8j", 0.0788, 0.243, 0.7153]], "relaxed_in": "r²SCAN+rVV10", "before_relaxation": {"source": "a calculated one, made by putting other elements into a structure from the Materials Project or the Crystallography Open Database and relaxing it with the learned potential PET-OMat", "space_group": "C2/m", "cell": {"a": 10.483, "b": 8.223, "c": 5.041, "beta": 112.34}, "sites": [["K", "4i", 0.3187, 0, 0.6762], ["Te", "2a", 0, 0, 0], ["S", "8j", 0.0724, 0.2395, 0.7097]]}}, "notes_on_the_results": {"notes": ["No moments survive from a start with parallel spins.", "The band gap is indirect, from a point near k = (0.76, 0.35, −0.31) to a point near k = (1, 0.29, −0.5). At their nearest, the two edges' k-points lie 0.26 Å⁻¹ apart. The least direct gap lies at a point near k = (0.75, 0.39, −0.35). Here k is in the reciprocal axes of the conventional cell."]}, "run_times": {"relaxation_and_ground_state": ["The learned potential PET-MAD, first guess at the structure, which DFT may not use (7 atoms): 11 s on 4 vCPUs (AMD EPYC).", "r²SCAN+rVV10 single point, 3 runs (7 atoms): from 5 s (32 k-points) to 11 s (48 k-points, spin-polarised) on 4 vCPUs (Intel Xeon 6975P-C), summing to 25 s.", "r²SCAN+rVV10 relaxation (7 atoms, 48 k-points, 6 steps): 9 s on 4 vCPUs (Intel Xeon 6975P-C).", "r²SCAN+rVV10 single point with band energies, 4 runs (7 atoms, 60 k-points): from 6 s (bands at 15 k-points) to 12 s (bands at 30 k-points) on 4 vCPUs (Intel Xeon), summing to 37 s.", "r²SCAN+rVV10+SOC single point with band energies (7 atoms, 32 k-points, bands at 13 k-points): 13 s on 4 vCPUs (Intel Xeon 6975P-C).", "Together these used 6.3 vCPU-minutes."]}}